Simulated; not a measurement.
{"formula": "PtS2", "space_group": "P-3m1", "property": "the electronic and static permittivities, Born charges and optical vibrations at Γ", "method": {"name": "the dielectric response, starting from the crystal as relaxed in BLYP", "program": "our DFT code", "run_in": "BLYP", "as_run": ["Our DFT code calculated the response to a field and the vibrations at Γ by perturbation theory in BLYP, for the relaxed crystal. The k-mesh may be coarse for the vibrations. It wasn't refined further, since a small error in their forces would change the static permittivity by under 4%."], "by_quantity": ["birefringence: BLYP, of the electrons alone, at long wavelengths; in size", "refractive index: BLYP, of the electrons alone, at long wavelengths"], "in_general": "Perturbation theory gives the electronic permittivity and, except in most magnets, the Born charges. Where it can't take the ground state's functional, another stands in. Harmonic vibrations give the ions' part. Against measurements, r²SCAN's electronic permittivity was typically 5% off (HSE06's 2%), at worst 31% high or 66% low, and the top frequency 3%. Across 120 crystals, r²SCAN's static permittivity was typically 4% off below 20, and 21% above. Our DFT code gives the electrons' response and force constants. A repeat uses VASP. Our own scripts take slopes where runs give only forces or Berry phases, impose symmetry and sum rules, find the modes, and apply Gonze and Lee's formulas."}, "notes": ["Our DFT code calculated the response to a field and the vibrations at Γ by perturbation theory in BLYP, for the relaxed crystal. The k-mesh may be coarse for the vibrations. It wasn't refined further, since a small error in their forces would change the static permittivity by under 4%."], "caution": "Some of these results are doubtful; see the notes after them.", "values": {"electronic_permittivity": 6.07, "static_permittivity": 6.6, "refractive_index": 2.464, "birefringence": 1.568, "lowest_optical_vibration_at_Γ_in_cm⁻¹": 266, "highest_vibration_at_Γ_without_the_longitudinal_shift_in_cm⁻¹": 309, "highest_vibration_at_Γ_with_the_longitudinal_shift_in_cm⁻¹": 309}, "structure": {"cell": {"a": 3.64, "c": 10.789}, "sites": [["Pt", "1a", 0, 0, 0], ["S", "2d", "1/3", "2/3", 0.1158]], "relaxed_in": "BLYP", "starting_structure": "a measured one from the Crystallography Open Database"}, "notes_on_the_results": {"notes": ["Electronic permittivity ε∞, with the ions held: 8.26 in the plane of a and b and 1.70 along c, with a mean of 6.07. Well below the gap and above the vibrations, the mean gives a refractive index of 2.464, and the birefringence is 1.568, with the lower index for a field along c.", "Born charges in e, as means over directions: Pt +1.89 (principal values +0.02, +2.83 and +2.83), S −0.95 (principal values −1.41, −1.41 and −0.01).", "Static permittivity, with the ions free and the cell held: 9.08 in the plane of a and b and 1.70 along c, with a mean of 6.62. Of the 0.55 that the ions add to the mean, 0.55 comes from the vibration at 283 cm⁻¹ (kinetic energy 75% S and 25% Pt). The polar vibrations' mean frequency, weighted by what each adds and taken over inverse squares, is 283 cm⁻¹.", "Optical vibrations at Γ, without the longitudinal shift, in cm⁻¹: 266 (×2), 283* (×2), 303*, 309. Those marked * are infrared-active. The lowest one's kinetic energy is 100% S, and the highest one's 100% S. With the field that a long polar wave brings, the polar vibrations reach 303 cm⁻¹ at most, so the highest frequency is still the 309 of one that isn't polar."], "on_the_method": {"caveats": ["Its layers, chains or molecules are all but unbound in this functional, so its volume probably depends on where the relaxation stopped."]}}, "run_times": {"this_calculation": ["Our DFT code, BLYP DFPT Γ-point phonons, permittivity and Born charges with their ground state (3 atoms, 144 k-points, 896-point k-mesh for the field's response in a reduced basis): 56 s on 4 vCPUs (AMD EPYC)."]}}